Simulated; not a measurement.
{"formula": "Sr3P4", "space_group": "Fdd2", "property": "Seebeck coefficient against doping and temperature", "of": {"carriers": "electrons"}, "method": {"name": "Boltzmann equation at a constant relaxation time, on r²SCAN's bands with spin–orbit coupling and without rVV10", "program": "The DFT code and BoltzTraP2 26.3.1", "known_error": "In our only tests with gaps over 1 eV in r²SCAN, on three oxides and TiCoSb, whose gaps reach 2.2 eV, it fell short of all 14 measured coefficients, typically by a third. Our checks add no k-points between the lines that a note describes, so a value can occasionally be off by several times what they show, above all where many bands cross near an edge, as in a supercell."}, "notes": ["Each mass is that of one parabolic band with as many electrons and the same conductivity or Seebeck coefficient. Those are of the electrons alone, and count the undoped crystal's own among them.", "The values without an axis are for grains of all orientations side by side.", "While one sign of carrier conducts, the coefficient depends on how the relaxation time changes with energy, and not on its length. The second set of values has scattering in proportion to the density of states, which in doped crystals missed measurements by more, nearly always falling short, and sometimes had the wrong sign.", "Doping only moves the Fermi level in the static crystal's bands, which is crude at 10²¹ per cm³. Phonon drag and polarons are left out, and whether the crystal can be so doped or so heated isn't calculated."], "caution": "Some of these results are doubtful; see the notes after them.", "structure": {"cell": {"a": 14.26, "b": 17.33, "c": 5.833}, "sites": [["Sr", "8a", 0, 0, 0], ["Sr", "16b", 0.0022, 0.1684, 0.5048], ["P", "16b", 0.0808, 0.4988, 1.002], ["P", "16b", 0.0915, 0.1726, 0.9948]], "relaxed_in": "r²SCAN+rVV10", "starting_structure": "a measured one from the Crystallography Open Database"}, "values": {"net_doping_per_cm3": [1e+18, 1e+19, 1e+20, 1e+21], "seebeck_coefficient_microvolt_per_K": {"300 K": [-505, -312, -154, -52], "600 K": [-633, -436, -250, -92], "900 K": [-602, -493, -300, -120]}, "seebeck_coefficient_with_scattering_by_density_of_states_microvolt_per_K": {"300 K": [-435, -240, -74, -31], "600 K": [-538, -342, -160, -53], "900 K": [-576, -410, -221, -75]}, "seebeck_coefficient_by_axis_microvolt_per_K": {"a": {"300 K": [-482, -287, -116, -14], "600 K": [-576, -379, -190, -47], "900 K": [-523, -434, -242, -80]}, "b": {"300 K": [-531, -338, -183, -60], "600 K": [-665, -467, -276, -99], "900 K": [-645, -512, -316, -121]}, "c": {"300 K": [-547, -355, -206, -63], "600 K": [-686, -488, -294, -108], "900 K": [-633, -530, -333, -138]}}, "conductivity_over_relaxation_time_1e18_per_ohm_m_s": {"300 K": [0.034, 0.34, 3.3, 29], "600 K": [0.032, 0.32, 3.1, 27], "900 K": [0.035, 0.29, 2.8, 24]}, "conductivity_over_relaxation_time_by_axis_1e18_per_ohm_m_s": {"a": {"300 K": [0.059, 0.58, 4.9, 17], "600 K": [0.04, 0.39, 3.4, 16], "900 K": [0.034, 0.27, 2.5, 14]}, "b": {"300 K": [0.027, 0.27, 3.0, 38], "600 K": [0.032, 0.32, 3.4, 35], "900 K": [0.04, 0.33, 3.3, 32]}, "c": {"300 K": [0.016, 0.17, 2.0, 31], "600 K": [0.023, 0.24, 2.5, 30], "900 K": [0.032, 0.26, 2.7, 28]}}, "undoped_seebeck_coefficient_microvolt_per_K": {"600 K": -453, "900 K": -349}, "undoped_seebeck_coefficient_with_scattering_by_density_of_states_microvolt_per_K": {"600 K": -846, "900 K": -562}, "undoped_seebeck_coefficient_by_axis_microvolt_per_K": {"a": {"600 K": -442, "900 K": -213}, "b": {"600 K": -580, "900 K": -475}, "c": {"600 K": -322, "900 K": -355}}, "undoped_conductivity_over_relaxation_time_1e18_per_ohm_m_s": {"600 K": 0.00028, "900 K": 0.017}, "undoped_conductivity_over_relaxation_time_by_axis_1e18_per_ohm_m_s": {"a": {"600 K": 0.00035, "900 K": 0.017}, "b": {"600 K": 0.00027, "900 K": 0.018}, "c": {"600 K": 0.00023, "900 K": 0.016}}, "undoped_carriers_of_each_sign_per_cm3": {"600 K": 6500000000000000.0, "900 K": 4.4e+17}, "fermi_level_above_the_conduction_band_bottom_eV": {"300 K": [-0.08, -0.02, 0.06, 0.23], "600 K": [-0.23, -0.11, 0.02, 0.22], "900 K": [-0.4, -0.23, -0.05, 0.19]}, "conductivity_mass_in_electron_masses": {"300 K": [0.82, 0.83, 0.85, 0.98], "600 K": [0.89, 0.89, 0.91, 1.1], "900 K": [0.98, 0.99, 1.0, 1.2]}, "seebeck_mass_in_electron_masses": {"300 K": [1.1, 1.1, 1.4, 1.8], "600 K": [1.5, 1.5, 1.6, 1.6], "900 K": [1.6, 1.6, 1.6, 1.5]}, "highest_power_factor_over_relaxation_time_1e10_W_per_m_K2_s": {"300 K": 11, "600 K": 27, "900 K": 39}, "doping_at_that_power_factor_per_cm3": {"300 K": 4e+20, "600 K": 4e+20, "900 K": 5e+20}, "seebeck_coefficient_at_that_power_factor_microvolt_per_K": {"300 K": -96, "600 K": -144, "900 K": -166}, "with_a_coefficient_of_at_least_100_microvolt_per_K": {"highest_power_factor_over_relaxation_time_1e10_W_per_m_K2_s": {"300 K": 11}, "doping_at_that_power_factor_per_cm3": {"300 K": 3e+20}, "seebeck_coefficient_at_that_power_factor_microvolt_per_K": {"300 K": -100}}, "gap_of_these_bands_eV": 1.09}, "ground_state": {"method": "r²SCAN+rVV10", "program": "dft", "energy_above_hull_meV_per_atom": 0, "magnetic_order": "none"}, "notes_on_the_results": {"notes": ["The undoped crystal's own electrons and holes change the coefficient by 10 μV/K or more up to 10¹⁸ per cm³ at 900 K, and the second set's often at heavier doping and lower temperature too. Those values hang on the gap, and on giving electrons and holes the same relaxation time. r²SCAN usually makes a gap too narrow. HSE06 gives these bands a gap of 1.49 eV.", "The bands have a gap of 1.09 eV, against a gap of 1.09 eV without spin–orbit coupling.", "Within 0.3 eV of their bottom, the conduction bands have minima at Γ (one valley), at the zone-boundary point k = (1, 0, 0) (one valley, shared by 2 bands, 0.09 eV higher) and at Γ (one valley, 0.11 eV higher). Here k is in the reciprocal axes of the conventional cell. Valleys with a barrier of under 15 meV between them count as one. Where two bands cross, the interpolation can make the crossing look like a valley.", "The sums count the calculated bands' states within 1.2 eV of the band edges, with BoltzTraP2's limit on the Fermi function's argument (fd._FD_XMAX) set to 60. For the second set, our script finds the mean squared velocity at each energy in bins of 0.005 meV, on up to eight randomly shifted k-meshes.", "BoltzTraP2 interpolated the bands from 793 k-points that symmetry leaves distinct, and misses further points near the edges by about 1 meV. The crystal's lattice planes lie up to 8.7 Å apart, so each k-point near a band edge was put on a line of 16 across the zone, at right angles to those planes. As a check, the sums were repeated with lines of half as many, and with a Fourier series that is smoother from one line to the next, each time with other random shifts. That changes the given tables of Seebeck coefficients and conductivities by 1% or less, with a coefficient's size taken as at least 86 μV/K and at most 500.", "The undoped values hang on the gap, and the coefficient above all on the assumption that electrons and holes have the same relaxation time. At 600 K they hold only for a perfect crystal, since a real one's defects can outnumber so few carriers. At 300 K so few carriers cross the gap that they aren't given.", "The highest power factor is sought among the dopings of 10¹⁷ to 10²¹ per cm³ that give the coefficient the carriers' own sign, and leave the Fermi level within 0.5 eV of the gap. At 300 K its coefficient is under 100 μV/K in size, so the carriers' own conduction of heat would leave a poor thermoelectric.", "The remaining notes are on the crystal's structure and ground state.", "At its size, the gap in r²SCAN+rVV10 is typically 20 to 40% too narrow, by our tests, and can be under half the real one."]}, "run_times": {"this_property": ["r²SCAN single point, 2 runs (14 atoms): 14 s (24 k-points) and 38 s (160 k-points) on 4 vCPUs (AMD EPYC).", "r²SCAN single point with band energies (14 atoms, 24 k-points, bands at 45 k-points): 9 s on 16 vCPUs (AMD EPYC).", "r²SCAN single point with band energies, 2 runs (14 atoms, 24 k-points): 17 s (bands at 15 k-points) and 23 s (bands at 26 k-points) on 4 vCPUs (AMD EPYC).", "r²SCAN+SOC single point with band energies, 6 runs (14 atoms, 24 k-points): from 36 s (bands at 37 k-points) to 4.4 min (bands at 179 k-points) on 16 vCPUs, summing to 14 min.", "BoltzTraP2, band interpolation and Boltzmann transport, 3 runs (14 atoms, 22 bands): from 14 s to 14 s (both of those: 793 irreducible k-points) on 4 vCPUs (AMD EPYC), summing to 42 s.", "BoltzTraP2, band interpolation and search for valleys (14 atoms, 22 bands, 261 irreducible k-points): 4 s on 4 vCPUs (AMD EPYC).", "Together these used 4.1 vCPU-hours."]}}